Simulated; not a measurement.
{"formula": "BaAgNbS4", "space_group": "P2_1/m", "property": "spin–orbit splittings at the band edges", "method": {"name": "r²SCAN with spin–orbit coupling", "program": "dft", "known_error": "In our tests on 11 semiconductors with no atom heavier than tellurium, r²SCAN's split-off energies were typically 5% under the measured ones (in Carrier and Wei, arXiv:cond-mat/0403409), while its gaps are usually too narrow, and its spin splittings have had only one test against measurement (Sakano et al., arXiv:1205.3005)."}, "notes": ["The bands, and so the gap, were made self-consistent with spin–orbit coupling, with no atom moved.", "The crystal has an inversion, which with time reversal keeps every level twofold, so no band's spins are split.", "Coordinates of k are in the reciprocal axes of the conventional cell.", "The remaining notes are on the crystal's structure and ground state.", "r²SCAN+rVV10 puts Cu's and Ag's filled d levels too high, so such a compound's gap is typically 0.6 to 1.1 eV too narrow, and can close."], "structure": {"cell": {"a": 6.093, "b": 7.125, "c": 8.524, "beta": 104.82}, "sites": [["Ag", "2e", 0.2096, 0.25, 0.3714], ["Ba", "2e", 0.2546, 0.25, 0.9194], ["Nb", "2e", 0.6991, 0.25, 0.3147], ["S", "2e", 0.8575, 0.25, 0.0959], ["S", "2e", 0.9565, 0.25, 0.5602], ["S", "4f", 0.4621, -0.0022, 0.2716]], "relaxed_in": "r²SCAN+rVV10", "starting_structure": "a calculated one from the Alexandria database"}, "values": {"r²SCAN_gap_without_the_coupling_eV": 2.0, "r²SCAN_gap_with_the_coupling_eV": 1.99, "valence_top_at": "near k = (0.5, 0.08, 0)", "conduction_bottom_at": "near k = (0.08, 0, −0.04)", "valence_spin_splitting_meV": 0, "valence_spin_splitting_coefficient_α_eV_Å": 0, "conduction_spin_splitting_meV": 0, "conduction_spin_splitting_coefficient_α_eV_Å": 0}, "ground_state": {"method": "r²SCAN+rVV10", "program": "dft", "energy_above_hull_meV_per_atom": 64, "magnetic_order": "none"}, "notes_on_the_results": {"notes": ["Without the coupling, neither edge is a threefold level that lies clear of the other bands, so no split-off energy is given."]}, "run_times": {"this_property": ["r²SCAN single point (14 atoms, 24 k-points): 12 s on 4 vCPUs (AMD EPYC).", "r²SCAN single point (14 atoms, 120 k-points): 15 s on 16 vCPUs (AMD EPYC).", "r²SCAN single point with band energies (14 atoms, 24 k-points, bands at 87 k-points): 15 s on 16 vCPUs (AMD EPYC).", "r²SCAN single point with band energies, 2 runs (14 atoms, 24 k-points): 22 s (bands at 36 k-points) and 23 s (bands at 38 k-points) on 4 vCPUs (AMD EPYC).", "r²SCAN+SOC single point with band energies (14 atoms, 24 k-points, with a search for the band edges over many further k-points): 20 s on 16 vCPUs (AMD EPYC).", "Together these used 17 vCPU-minutes."]}}